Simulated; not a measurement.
{"formula": "C18H6Ca3O12", "space_group": "R-3", "property": "dielectric response", "method": {"name": "r²SCAN perturbation theory for the field, and r²SCAN+rVV10 finite displacements for the vibrations, at 0 K", "program": "dft"}, "notes": ["Harmonic stretches of bonds to H lie several per cent above the real ones.", "Any group that turns in the real crystal, and would add to the static permittivity, is held here in one orientation.", "The indices and the reflectance, at normal incidence, hold well below the gap and above the vibrations, and the polarisability is by Clausius and Mossotti's relation. A single permittivity is a mean over directions, and the single index and the reflectance follow from the mean electronic permittivity. The principal indices are listed lowest first, and the birefringence is their spread.", "Tensors have x along a and y in the plane of a and b, and a Born tensor is that of the atom at its site's listed position, with a row for each direction of the field. An element's sites are numbered in the structure's order.", "The listed frequencies are harmonic, at Γ and transverse, with each degenerate set given once. Stability away from Γ wasn't calculated.", "The remaining notes are on the crystal's structure and ground state.", "The gap in r²SCAN+rVV10 is typically 20 to 30% too narrow, by our tests."], "values": {"static_permittivity": 5.1, "electronic_permittivity": 2.9, "ionic_permittivity": 2.2, "refractive_index": 1.7, "principal_refractive_indices": [1.456, 1.813, 1.813], "birefringence": 0.357, "reflectance_below_the_gap": 0.068, "electronic_polarisability_Å3_per_formula_unit": 40.6, "static_permittivity_tensor": [[5.8, 0, 0], [0, 5.8, 0], [0, 0, 3.69]], "electronic_permittivity_tensor": [[3.29, 0, 0], [0, 3.29, 0], [0, 0, 2.12]], "born_charges_e": [{"site": "Ca1", "mean": 2.87, "tensor": [[2.92, -0.04, 0], [0.04, 2.92, 0], [0, 0, 2.75]]}, {"site": "Ca2", "mean": 2.85, "tensor": [[3.08, 0.12, 0], [-0.12, 3.08, 0], [0, 0, 2.38]]}, {"site": "H", "mean": 0.15, "tensor": [[0.17, 0.04, 0.02], [0.05, 0.1, -0.03], [0, 0, 0.17]]}, {"site": "C1", "mean": 2.08, "tensor": [[2.96, 0.06, -0.11], [0.17, 2.89, 0.38], [-0.23, 0.32, 0.4]]}, {"site": "C2", "mean": 0.09, "tensor": [[0.21, 0.13, -0.03], [0.11, 0.07, -0.05], [0.03, -0.03, -0.02]]}, {"site": "C3", "mean": -0.46, "tensor": [[-0.54, 0.11, -0.01], [0.12, -0.77, 0], [-0.03, 0.02, -0.07]]}, {"site": "O1", "mean": -1.58, "tensor": [[-1.3, 0.6, 0.22], [0.49, -2.66, -0.49], [0.19, -0.39, -0.78]]}, {"site": "O2", "mean": -1.71, "tensor": [[-1.84, 0.9, -0.02], [0.98, -2.34, 0.13], [-0.08, 0.19, -0.96]]}], "infrared_active_frequencies_cm-1": [92, 97, 122, 139, 168, 189, 220, 257, 260, 274, 319, 339, 381, 399, 470, 548, 631, 691, 716, 764, 812, 819, 952, 970, 987, 1014, 1126, 1236, 1258, 1371, 1385, 1435, 1450, 1581, 1627, 1658, 3173, 3173], "permittivity_that_each_adds": [0.01, 0.23, 0.13, 0.09, 0.04, 0.01, 0.01, 0.28, 0.24, 0.64, 0.03, 0.07, 0.0, 0.0, 0.02, 0.07, 0.0, 0.0, 0.04, 0.03, 0.0, 0.0, 0.0, 0.0, 0.0, 0.0, 0.01, 0.0, 0.0, 0.12, 0.0, 0.0, 0.02, 0.08, 0.03, 0.0, 0.0, 0.0], "other_optical_frequencies_cm-1": [89, 94, 120, 124, 150, 166, 188, 222, 226, 251, 284, 339, 369, 402, 473, 548, 628, 685, 720, 784, 813, 816, 952, 966, 988, 1014, 1126, 1240, 1258, 1370, 1379, 1451, 1461, 1584, 1616, 1630, 3173, 3173], "highest_polar_longitudinal_frequency_cm-1": 3173}, "structure": {"cell": {"a": 8.981, "c": 18.837}, "sites": [["Ca", "3a", 0, 0, 0], ["Ca", "6c", 0, 0, 0.1757], ["H", "18f", 0.0162, 0.2832, 0.4117], ["C", "18f", 0.0037, 0.3559, 0.2471], ["C", "18f", 0.009, 0.1591, 0.409], ["C", "18f", 0.0091, 0.1597, 0.5906], ["O", "18f", 0.0005, 0.2182, 0.234], ["O", "18f", 0.0367, 0.8338, 0.0832]], "relaxed_in": "r²SCAN+rVV10", "starting_structure": "a measured one from the Crystallography Open Database"}, "ground_state": {"method": "r²SCAN+rVV10", "program": "dft", "energy_above_hull_meV_per_atom": 171, "magnetic_order": "none"}, "notes_on_the_results": {"notes": ["Of the 2.20 that the ions add to the mean permittivity, 0.64 comes from the vibration at 274 cm⁻¹ (kinetic energy 55% Ca, 34% O and 11% C), 0.28 from that at 257 cm⁻¹ (46% Ca, 40% O and 12% C) and 0.24 from that at 260 cm⁻¹ (60% Ca and 34% O). The lowest vibration that adds 0.1 or more is at 97 cm⁻¹ (74% O, 14% C and 11% Ca), and adds 0.23. The polar vibrations' mean frequency, weighted by what each adds and taken over inverse squares, is 196 cm⁻¹.", "The lowest optical vibration's kinetic energy is 59% O and 40% C, and the highest one's 92% H.", "The structure's symmetry forbids piezoelectricity."], "on_the_method": {"known_error": "In our tests against measurements, in r²SCAN, electronic permittivities of main-group and closed-shell compounds were typically 4% too high (65 crystals), and static ones under 20 were 4% off (85, mostly measured at room temperature), but no tested crystal was molecular or hydrogen-bonded."}}, "run_times": {"this_property": ["r²SCAN+rVV10 finite-difference Γ-point phonons with their ground state (39 atoms, 3×3×3 k-mesh): 6.8 min on 16 vCPUs (Intel Xeon).", "r²SCAN DFPT permittivity and Born charges with their ground state (39 atoms, 3×3×3 k-mesh, further k-points of its own for the field's response): 27 s on 16 vCPUs (Intel Xeon).", "Together these used 1.9 vCPU-hours."]}}